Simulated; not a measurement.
{"formula": "NaCaHgSb", "space_group": "F-43m", "property": "effective masses", "method": {"name": "r²SCAN+rVV10 without spin–orbit coupling or phonons, as the bare bands' conductivity masses, averaged over each edge's carriers at 300 K", "program": "The DFT code and BoltzTraP2 26.3.1", "known_error": "In our tests against HSE06 with spin–orbit coupling, r²SCAN's mean masses were 8% off for the electrons of 12 semiconductors and 13% off for the holes of nine, which were mostly too light."}, "notes": ["The distance to the next band is the least at one k-point, among the states within 0.1 eV of the edge.", "Spin–orbit coupling on its heavy atoms can change the masses markedly.", "The remaining notes are on the crystal's structure and ground state.", "Without spin–orbit coupling, a narrow gap in r²SCAN+rVV10 of a compound of Sb, Te, Hg or Tl can be too wide as well as too narrow.", "With spin–orbit coupling a gap in r²SCAN+rVV10 is usually too narrow, so it needn't be nearer the real one than the gap without."], "values": {"electron_mass_mₑ": 0.22, "electron_density_of_states_mass_mₑ": 0.58, "effective_density_of_conduction_states_at_300_K_per_cm3": 1.1e+19, "conduction_bottom_at": "L", "distance_to_the_next_conduction_band_eV": 0.35, "hole_mass_mₑ": 0.19, "hole_density_of_states_mass_mₑ": 0.71, "effective_density_of_valence_states_at_300_K_per_cm3": 1.5e+19, "valence_top_at": "L", "distance_to_the_next_valence_band_eV": 1.01}, "structure": {"cell": {"a": 7.511}, "sites": [["Na", "4a", 0, 0, 0], ["Ca", "4b", 0.5, 0.5, 0.5], ["Hg", "4c", 0.25, 0.25, 0.25], ["Sb", "4d", 0.75, 0.75, 0.75]], "relaxed_in": "r²SCAN+rVV10", "starting_structure": "a calculated one from the Open Quantum Materials Database"}, "ground_state": {"method": "r²SCAN+rVV10", "program": "dft", "energy_above_hull_meV_per_atom": 4, "magnetic_order": "none"}, "run_times": {"this_property": ["r²SCAN+rVV10 single point with band energies, 6 runs (4 atoms, 6×6×6 k-mesh): from 11 s (bands at 29 k-points) to 21 s (bands at 252 k-points) on 4 vCPUs (Intel Xeon), summing to 1.7 min.", "BoltzTraP2, band interpolation and Boltzmann transport (4 atoms, 4 bands, 613 irreducible k-points): 19 s on 4 vCPUs (Intel Xeon).", "Together these used 8.1 vCPU-minutes."]}}